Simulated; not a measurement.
{"formula": "Cu2ZnSiS4", "space_group": "Pc", "property": "point defect", "of": {"defect": "Al on Zn's site"}, "method": {"name": "DD-RSH-CAM supercell at one k-point, with the atoms held where r²SCAN left them after a search in PBEsol, and corrected for its size", "program": "VASP 6.6.1, with our DFT code for the band gap and the permittivities, and pydefect 0.10.1 for the correction", "known_error": "Seventeen donors' levels were 0.19 eV from measured ones on average, but the six deeper than 0.1 eV were 0.4 off and the worst 1.7."}, "notes": ["Charges from +1 to −3 were calculated, in a supercell of 64 atoms whose images lie 11.5 Å apart. There, at one mean-value k-point, away from Γ, VASP relaxed 17 defect structures with PBEsol, and then, with r²SCAN, the best at each charge that the defect held. A relaxation stops, often at its first step in the second functional, once it is predicted to gain under 4 meV more in the first or 8 meV in the second, and that gain is counted. One that runs out of steps may have up to 50 meV left. The size correction (after Kumagai and Oba) uses a static permittivity of 8.5 to 9.0 by axis.", "Only the nearest neighbours are listed, so longer bonds may be left out.", "The remaining notes are on the crystal's structure and ground state.", "r²SCAN puts Cu's and Ag's filled d levels too high, so such a compound's gap is typically 0.6 to 1.1 eV too narrow, and can close."], "structure": {"cell": {"a": 6.112, "b": 6.368, "c": 9.575, "beta": 129.64}, "sites": [["Cu", "2a", 0, 0.1542, 0], ["Cu", "2a", 0.2458, 0.329, 0.7508], ["Zn", "2a", 0.747, 0.3254, 0.2467], ["Si", "2a", 0.5033, 0.1732, 0.499], ["S", "2a", 0.1566, 0.175, 0.5034], ["S", "2a", 0.3762, 0.3297, 0.2586], ["S", "2a", 0.6209, 0.1424, 0.9947], ["S", "2a", 0.8625, 0.3263, 0.7397]], "relaxed_in": "r²SCAN", "starting_structure": "a calculated one from the Materials Project"}, "values": {"host_band_gap_eV": 3.73, "stable_charges": [1, -1], "transition_levels": [{"charges": "+1/-1", "above_valence_band_eV": 3.04, "below_conduction_band_eV": 0.7}]}, "ground_state": {"method": "r²SCAN", "program": "our DFT code", "energy_above_hull_meV_per_atom": 0, "magnetic_order": "none"}, "notes_on_the_results": {"notes": ["VASP then ran DD-RSH-CAM on five of the defect's structures and on the perfect cell, with the atoms held. Those are the states that were stable in r²SCAN or might become so, and the hybrid hasn't tested any other charge. The valence-band top is the perfect cell's highest level, moved by r²SCAN's step from its k-point to the true top, and the gap of 3.7 eV is DD-RSH-CAM's by our DFT code. DD-RSH-CAM's share of exact exchange falls from 100% at short range to 15% at long range, which is the inverse of the crystal's electronic permittivity, and is half way between at 0.4 Å. In our tests DD-RSH-CAM gives Cu₂O its measured gap, but makes those of CuCl, CuBr and CuI 0.5 to 0.8 eV too wide.", "As the Fermi level rises through the gap, the defect's charge goes from +1 to −1. (+1/−1) lies 3.04 eV above the valence-band top and 0.70 eV below the conduction-band bottom. It takes more than one electron at once (negative U), and there the charge 0 lies 0.22 eV higher.", "Counting from the valence-band top, the study from r²SCAN's energies, in HSE06's gap of 3.1 eV, has (+1/−1) at 2.44 eV. That puts (+1/−1) 0.61 eV below HSE06's conduction-band bottom.", "At a charge of +1, it has 4 S at 2.26 to 2.29 Å, where Zn had 4 S at 2.33 Å. At a charge of −1, it has 4 S at 2.27 to 2.56 Å and 1 Si at 2.50 Å, where Zn had 4 S at 2.33 Å, and lies 0.6 Å off the site."]}, "run_times": {"this_property": ["Our DFT code, r²SCAN DFPT permittivity and Born charges with their ground state (16 atoms, 54 k-points, further k-points of its own for the field's response): 32 s on 16 vCPUs (AMD EPYC).", "Our DFT code, RPA@r²SCAN dielectric matrix at one q-point with its ground state (16 atoms, 2 k-points, 1,197 empty bands, 150 eV screening cutoff): 21 s on 16 vCPUs (AMD EPYC).", "Our DFT code, DD-RSH-CAM single point (16 atoms, 36 k-points): 90 s on 16 vCPUs (AMD EPYC).", "Our DFT code, DD-RSH-CAM's screened stand-in single point with band energies (16 atoms, 36 k-points, bands at 3 k-points): 3.1 min on 16 vCPUs (Intel Xeon).", "Our DFT code, r²SCAN single point (16 atoms, 36 k-points): 18 s on 4 vCPUs (Intel Xeon Platinum 8488C).", "Our DFT code, HSE06 single point with band energies (16 atoms, 36 k-points, bands at 3 k-points): 1.7 min on 16 vCPUs (AMD EPYC).", "Our DFT code, r²SCAN single point with band energies (16 atoms, 64 k-points, bands at 4 k-points): 24 s on 4 vCPUs (AMD EPYC).", "Our DFT code, r²SCAN DFPT Γ-point phonons, permittivity and Born charges with their ground state (16 atoms, 54 k-points, further k-points of its own for the field's response): 7.7 min on 4 vCPUs (Intel Xeon Platinum 8259CL).", "pydefect, finite-size charge corrections, 28 runs: 1 to 4 s each on 4 vCPUs, summing to 63 s.", "Its runs, timed or not, include those on the perfect crystal, and the semilocal search for the defect's structures."]}}